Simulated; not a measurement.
{"property": "binding energies and charge levels of a defect pair", "host": "crystalline InGaZnO₄, with Ga and Zn ordered in rows", "formula": "InGaZnO4", "space_group": "P2/m", "defect": "Si on a site of Ga next to a vacancy of In", "symbol": "Si_Ga–v_In", "method": "The defects' values and the gaps are calculated by DFT, and not measured. The main ones are the hybrid HSE06's, with PBE0's and r²SCAN's beside them where those were obtained. The program is the DFT code, a plane-wave PAW code, at 420 eV, with one mean-value k-point in each supercell. In every functional the cell is held at r²SCAN's lattice, and the host's sites and the distances between them are r²SCAN's. At each charge r²SCAN relaxed many starts in the small cell (sites, bonds made or broken, spins and random moves), and the best of those in the main cell. HSE06 then relaxed the best few at the charges that might be stable, with further starts where a carrier might settle on one atom. PBE0, whose gap is wider, relaxed HSE06's lowest states again. Charged cells have Kumagai and Oba's correction (Phys. Rev. B 89, 195205), by our own code, with the static permittivity. Band edges are the perfect crystal's in the same functional, a hybrid's from a coarse mesh plus r²SCAN's change to a fine one, and they aren't shifted to the measured gap. As a check of the size, r²SCAN's lowest structures were relaxed again in the large cell. There is no spin–orbit coupling, dispersion term or vibrational energy. Each run's spin is collinear and fixed. Open shells with no net spin were tried only on dangling bonds in a covalent crystal, or where some moments had turned over by themselves. Holes on separate anions were mostly tried only with parallel spins, so their net spin is undecided.", "known_error": "Against 60 measured levels of pairs, most of them in Si and none a deep one in an oxide, this method's HSE06 missed by 0.09 eV on average and by at most 0.42, so close levels or spins may be in the wrong order, and 14 of the 60 came out metastable or at or beyond a band's edge. Against 18 measured binding energies HSE06 missed by 0.21 eV on average and by at most 0.74, nearly always binding too strongly. Other functionals' values weren't checked against measurements. Levels in wide-gap oxides and nitrides are probably less sure, since they move with the share of exact exchange. The large cell moved about 95% of r²SCAN's levels and bindings by 0.09 eV or less, though it tends to move a layered host's further. Searching 61 defects again, with three times the random moves, found a lower state in HSE06 for 5 of them, by 0.2 to 0.5 eV, and at 7 of 183 stable charges.", "definitions": "The two parts are nearest neighbours of their kinds of site, and an interstitial lies beside its partner or on an atom beside it. A binding energy is the separate parts' energy less the pair's, so it's positive where they attract. At a fixed charge the parts share it in the cheapest way that their counted states allow, which may leave a hole (h⁺) or an electron (e⁻) to the crystal. At a given Fermi level each has its own stable charge, and electrons come and go at that level. A neutral defect is the lowest of its neutral state and its charged ones with their carriers given to the crystal, at the band's edge or self-trapped. Each charge has the lowest sites, shape and spin that were found for it, so a level may join states on unlike sites. Levels are thermodynamic. Stable charges, structures and unlabelled values are HSE06's. A level at or just beyond an edge is of a localised state, and may lie inside the real gap, above all where HSE06's is too narrow. Another functional's values are for the same charges, from its own valence band, and may lie outside its own gap. They're left out where no such state was obtained in it, or its lowest isn't counted. A state isn't counted if a carrier has over 30% of its weight spread on the far half of the atoms, so shallow, hydrogen-like levels are missing, and such a donor or acceptor shows as charged across the gap. Nor is one in which the host breaks down at an extreme charge, by joining its anions with more holes than the parts bring or by further atoms leaving their sites, though most that have a milder charge's shape do count, as do most pairs with v_O at +2. Such states weren't searched in full. A state's energy is its cell's less the perfect cell's, with its electrons exchanged at the valence band's top and no reservoir for its atoms. Its nearest atoms are in Å from its middle. An atom's moment is the spin in its share of the cell, which can be a neighbour's dangling bond's. A small v is a vacancy.", "notes_with_values_in_HSE06_unless_they_name_another_method": ["Some of these results are doubtful; see the notes after them."], "band_gap_eV": {"HSE06": 2.98, "PBE0": 3.68, "r2SCAN": 1.78}, "binding_energies": {"at_fixed_charge": [{"reaction": "Si_Ga(+1) + v_In(0) + h⁺ → Si_Ga–v_In(+2)", "binding_eV": {"HSE06": 0.82}}, {"reaction": "Si_Ga(+1) + v_In(0) → Si_Ga–v_In(+1)", "binding_eV": {"HSE06": 0.34, "PBE0": 0.34, "r2SCAN": 0.33, "r2SCAN_in_the_large_cell": 0.13}}, {"reaction": "Si_Ga(+1) + v_In(-2) → Si_Ga–v_In(-1)", "binding_eV": {"HSE06": 0.8, "PBE0": 0.8, "r2SCAN": 0.81, "r2SCAN_in_the_large_cell": 0.78}}, {"reaction": "Si_Ga(+1) + v_In(-3) → Si_Ga–v_In(-2)", "binding_eV": {"HSE06": 1.03, "PBE0": 1.03, "r2SCAN": 1.06, "r2SCAN_in_the_large_cell": 1.04}}], "by_fermi_level_in_HSE06": [{"fermi_level": "the valence band's top", "reaction": "Si_Ga(+1) + v_In(0) → Si_Ga–v_In(+2) + e⁻", "binding_eV": {"HSE06": 0.82}}, {"fermi_level": "mid-gap", "reaction": "Si_Ga(+1) + v_In(-3) → Si_Ga–v_In(-2)", "binding_eV": {"HSE06": 1.03}}, {"fermi_level": "the conduction band's bottom", "reaction": "Si_Ga(+1) + v_In(-3) → Si_Ga–v_In(-2)", "binding_eV": {"HSE06": 1.03}}], "between_neutral_defects_in_HSE06": {"binding_eV": {"HSE06": 1.98}, "with_their_carriers_in_the_crystal": ["Si_Ga(+1)"]}}, "stable_charges_in_HSE06": [2, 1, -1, -2], "charge_transition_levels": [{"transition": "(+2/+1)", "above_valence_band_eV": {"HSE06": 0.48}, "below_conduction_band_in_HSE06_eV": 2.5}, {"transition": "(+1/-1)", "above_valence_band_eV": {"HSE06": 1.15, "PBE0": 1.53, "r2SCAN": 0.02, "r2SCAN_in_the_large_cell": -0.07}, "below_conduction_band_in_HSE06_eV": 1.83}, {"transition": "(-1/-2)", "above_valence_band_eV": {"HSE06": 1.22, "PBE0": 1.61, "r2SCAN": 0.45, "r2SCAN_in_the_large_cell": 0.46}, "below_conduction_band_in_HSE06_eV": 1.76}], "levels_of_metastable_charges_between": [{"transition": "(+1/0)", "above_valence_band_eV": {"HSE06": 1.34, "r2SCAN": -0.16}, "below_conduction_band_in_HSE06_eV": 1.64}, {"transition": "(0/-1)", "above_valence_band_eV": {"HSE06": 0.96, "r2SCAN": 0.19}, "below_conduction_band_in_HSE06_eV": 2.02}], "parts_alone": {"Si_Ga": {"stable_charges_in_HSE06": [1], "charge_transition_levels": []}, "v_In": {"stable_charges_in_HSE06": [0, -2, -3], "charge_transition_levels": [{"transition": "(0/-2)", "above_valence_band_eV": {"HSE06": 1.38, "PBE0": 1.76, "r2SCAN": 0.25, "r2SCAN_in_the_large_cell": 0.26}, "below_conduction_band_in_HSE06_eV": 1.6}, {"transition": "(-2/-3)", "above_valence_band_eV": {"HSE06": 1.45, "PBE0": 1.84, "r2SCAN": 0.7, "r2SCAN_in_the_large_cell": 0.71}, "below_conduction_band_in_HSE06_eV": 1.53}], "levels_of_metastable_charges_between": [{"transition": "(0/-1)", "above_valence_band_eV": {"HSE06": 1.49, "PBE0": 1.86, "r2SCAN": 0.08, "r2SCAN_in_the_large_cell": 0.11}, "below_conduction_band_in_HSE06_eV": 1.49}, {"transition": "(-1/-2)", "above_valence_band_eV": {"HSE06": 1.27, "PBE0": 1.66, "r2SCAN": 0.43, "r2SCAN_in_the_large_cell": 0.41}, "below_conduction_band_in_HSE06_eV": 1.71}]}}, "states": [{"method": "HSE06", "charge": 2, "stable_for_fermi_levels_eV": [0.0, 0.48], "net_spin_μB": 2, "structure": "One O lies between the sites, with 1 O at 1.30 Å and 1 In at 2.21 Å. One Si lies 0.33 Å from a 5-fold site of Ga, with 4 O at 1.63 to 1.68 Å. A 4-fold site of O is empty, 1.94 Å from the O and 5.45 Å from the Si. A 6-fold site of In is empty, 1.56 Å from the O and 3.36 Å from the Si. The two empty sites are 2.21 Å apart. Those two atoms are 3.96 Å apart. Of the host's other atoms, these have drawn together: In–O from 3.38 to 2.35 Å. Of the host's other atoms, these have drawn apart: In–O from 2.17 to 2.85 Å. Its largest moments, in μB, are 0.93 on O, 0.53 on O and 0.42 on O.", "energy_eV": {"HSE06": 8752.041}, "of_which_Kumagai_Oba_correction_eV": 0.069, "nearest_atoms": ["O -0.61 -0.93 0.02", "Si 0.23 2.24 -2.21", "O -1.54 -0.31 -0.65", "O 0.21 2.34 -0.58", "O 1.59 3.02 -2.67", "O 0.28 0.63 -2.64", "O -1.18 3.03 -2.68", "In -1.58 -2.74 0.85", "Ga 0.17 -1.60 3.87", "O -1.26 -2.48 3.16", "O 2.02 1.34 1.67", "In 1.97 -2.56 0.30", "O 2.06 -0.71 -0.68", "O -1.71 1.33 1.74", "O 0.15 -3.43 -0.30", "O 1.75 -2.52 3.67", "O 0.14 0.23 3.70", "O 0.26 2.23 -4.97", "Zn -1.40 -0.54 -2.71", "In -3.22 0.38 0.64"], "next_state_found": {"method": "HSE06", "higher_by_eV": {"HSE06": 3.45}, "net_spin_μB": 0, "structure": "One Si lies 0.35 Å from a 5-fold site of Ga, with 4 O at 1.62 to 1.68 Å. A 6-fold site of In is empty, 3.33 Å from the Si."}}, {"method": "HSE06", "charge": 1, "stable_for_fermi_levels_eV": [0.48, 1.15], "net_spin_μB": 1, "structure": "One O lies between the sites, with 1 O at 1.30 Å and 1 In at 2.21 Å. One Si lies 0.31 Å from a 5-fold site of Ga, with 4 O at 1.62 to 1.68 Å. A 4-fold site of O is empty, 1.94 Å from the O and 5.46 Å from the Si. A 6-fold site of In is empty, 1.55 Å from the O and 3.37 Å from the Si. The two empty sites are 2.21 Å apart. Those two atoms are 3.97 Å apart. Of the host's other atoms, these have drawn together: In–O from 3.38 to 2.35 Å. Of the host's other atoms, these have drawn apart: In–O from 2.17 to 2.85 Å. Its largest moments, in μB, are 0.54 on O and 0.41 on O.", "energy_eV": {"HSE06": 8752.522}, "of_which_Kumagai_Oba_correction_eV": -0.115, "nearest_atoms": ["O -0.61 -0.92 0.03", "Si 0.22 2.24 -2.22", "O -1.54 -0.31 -0.64", "O 0.19 2.38 -0.61", "O 1.59 3.00 -2.73", "O 0.28 0.62 -2.65", "O -1.19 3.02 -2.71", "In -1.57 -2.74 0.85", "Ga 0.18 -1.59 3.88", "O -1.26 -2.47 3.15", "O 2.04 1.34 1.62", "In 1.97 -2.56 0.29", "O 2.09 -0.74 -0.71", "O -1.72 1.33 1.76", "O 0.15 -3.43 -0.30", "O 1.74 -2.54 3.68", "O 0.25 2.22 -5.01", "O 0.14 0.23 3.76", "Zn -1.40 -0.54 -2.71", "In -3.22 0.38 0.65"], "next_state_found": {"method": "HSE06", "higher_by_eV": {"HSE06": 0.14}, "net_spin_μB": 1, "structure": "One O lies between the sites, with 1 O at 1.30 Å and 1 In at 2.24 Å. One Si lies 0.33 Å from a 5-fold site of Ga, with 4 O at 1.62 to 1.68 Å. A 6-fold site of In is empty, 1.64 Å from the O and 3.35 Å from the Si. A 4-fold site of O is empty, 1.91 Å from the O and 3.74 Å from the Si. The two empty sites are 2.15 Å apart. Those two atoms are 4.74 Å apart. Of the host's other atoms, these have drawn together: In–O from 3.38 to 2.35 Å. Its largest moments, in μB, are 0.54 on O and 0.41 on O."}}, {"method": "HSE06", "charge": 0, "stable_for_fermi_levels_eV": null, "net_spin_μB": 2, "structure": "One Si lies 0.33 Å from a 5-fold site of Ga, with 4 O at 1.63 to 1.68 Å. A 6-fold site of In is empty, 3.35 Å from the Si. Its largest moments, in μB, are 0.93 on O and 0.93 on O.", "energy_eV": {"HSE06": 8753.864}, "of_which_Kumagai_Oba_correction_eV": 0}, {"method": "HSE06", "charge": -1, "stable_for_fermi_levels_eV": [1.15, 1.22], "net_spin_μB": 1, "structure": "One Si lies 0.32 Å from a 5-fold site of Ga, with 4 O at 1.62 to 1.68 Å. A 6-fold site of In is empty, 3.36 Å from the Si. Its largest moments, in μB, are 0.93 on O.", "energy_eV": {"HSE06": 8754.822}, "of_which_Kumagai_Oba_correction_eV": 0.335, "nearest_atoms": ["Si 0.01 0.97 -1.37", "O -0.01 1.11 0.24", "O 1.38 1.73 -1.88", "O 0.05 -0.65 -1.79", "O -1.39 1.76 -1.86", "O -1.79 -1.99 0.23", "O 1.85 0.09 2.49", "O -0.04 -3.09 2.55", "O 1.82 -1.99 0.14", "O -1.88 0.05 2.59", "O 0.03 0.96 -4.16"], "next_state_found": {"method": "HSE06", "higher_by_eV": {"HSE06": 0.19}, "net_spin_μB": 1, "structure": "One Si lies 0.33 Å from a 5-fold site of Ga, with 4 O at 1.62 to 1.68 Å. A 6-fold site of In is empty, 3.38 Å from the Si. Its largest moments, in μB, are 0.91 on O."}}, {"method": "HSE06", "charge": -2, "stable_for_fermi_levels_eV": [1.22, 2.98], "net_spin_μB": 0, "structure": "One Si lies 0.33 Å from a 5-fold site of Ga, with 4 O at 1.62 to 1.68 Å. A 6-fold site of In is empty, 3.35 Å from the Si.", "energy_eV": {"HSE06": 8756.042}, "of_which_Kumagai_Oba_correction_eV": 0.938, "nearest_atoms": ["Si 0.01 0.96 -1.37", "O 0.00 1.12 0.24", "O 1.38 1.73 -1.88", "O 0.05 -0.64 -1.80", "O -1.38 1.77 -1.86", "O -1.86 -2.02 0.27", "O 1.86 0.09 2.49", "O 1.85 -2.00 0.13", "O -0.03 -3.14 2.58", "O -1.92 0.09 2.62", "O 0.03 0.97 -4.16"], "next_state_found": {"method": "HSE06", "higher_by_eV": {"HSE06": 0.21}, "net_spin_μB": 0, "structure": "One Si lies 0.32 Å from a 5-fold site of Ga, with 4 O at 1.62 to 1.68 Å. A 6-fold site of In is empty, 3.38 Å from the Si."}}], "search": {"charges_tried": [-4, -3, -2, -1, 0, 1, 2], "r2SCAN_relaxations_in_the_small_cell": 304, "r2SCAN_relaxations_in_the_main_cell": 32, "HSE06_relaxations": 23}, "host_crystal": {"lattice": "relaxed in r²SCAN", "primitive_cell_Å": ["6.6339 0.0247 0.0277", "-1.6478 2.8541 0.0000", "1.6985 0.9806 8.6079"], "atoms_Å": ["Ga 1.6543 2.8578 0.0470", "In 1.6927 2.8800 5.5759", "Ga 0.0327 1.9216 2.4968", "O 1.6350 2.8467 2.2002", "O 0.0520 1.9327 0.3436", "O 6.6606 1.9428 4.4664", "O 5.0066 0.9878 6.7130", "Zn 1.6929 0.9774 8.5639", "In 5.0097 2.8923 5.5897", "Zn 3.3403 1.9285 2.5878", "O 5.0529 2.9173 2.3209", "O 3.2680 1.8868 0.2505", "O 3.3670 1.9440 4.5695", "O 1.6662 0.9620 6.5822"], "static_permittivity_in_r2SCAN_xx_yy_zz": [9.2, 9.1, 17.2], "supercells": {"small": {"atoms": 84, "nearest_image_Å": 9.9}, "main": {"atoms": 168, "nearest_image_Å": 13.2, "matrix": [[-2, -3, 1], [0, 3, -1], [-1, -3, -1]], "k_point": [0.147, 0.187, -0.292]}, "large": {"atoms": 336, "nearest_image_Å": 17.3}}}, "notes_on_the_results": {"notes_with_values_in_HSE06_unless_they_name_another_method": ["Si_Ga–v_In(+2) is metastable: in r²SCAN the same atoms are 0.62 eV lower as another defect, which isn't counted and wasn't itself searched. There: One O lies 0.52 Å from a 6-fold site of In, with 1 O at 1.24 Å. One Si lies 0.31 Å from a 5-fold site of Ga, with 4 O at 1.62 to 1.68 Å. A 4-fold site of O is empty, 1.97 Å from the O and 5.46 Å from the Si. Those two atoms are 3.55 Å apart. Of the host's other atoms, these have drawn together: In–O from 3.38 to 2.33 Å. Its largest moments, in μB, are 1.06 on O, 0.66 on O and 0.10 on O.", "Si_Ga–v_In(+2) is metastable: in HSE06 the same atoms are 0.46 eV lower as another defect, which isn't counted and wasn't itself searched. There: One O lies 0.53 Å from a 6-fold site of In, with 1 O at 1.20 Å. One Si lies 0.32 Å from a 5-fold site of Ga, with 4 O at 1.62 to 1.68 Å. A 4-fold site of O is empty, 1.78 Å from the O and 5.46 Å from the Si. Those two atoms are 3.73 Å apart. Of the host's other atoms, these have drawn together: In–O from 3.38 to 2.34 Å. Of the host's other atoms, these have drawn apart: Zn–O from 1.98 to 2.66 Å. Its largest moments, in μB, are 1.09 on O and 0.79 on O.", "Si_Ga–v_In(+2) has more of the host's atoms off their sites than at -2, so its further carriers may be held by the rearranged host as much as by the defect.", "Si_Ga–v_In(+2) wasn't searched in full, and its shape wasn't carried to further charges.", "Si_Ga–v_In(+1) is metastable: in r²SCAN the same atoms are 0.24 eV lower as another defect, which isn't counted and wasn't itself searched. There: One Ga lies on a 6-fold site of In, with 6 O at 1.92 to 2.26 Å. One Si lies 0.30 Å from a 5-fold site of Ga, with 4 O at 1.62 to 1.68 Å. A 5-fold site of Ga is empty, 3.66 Å from the Ga and 3.38 Å from the Si. Those two atoms are 3.52 Å apart. Its largest moments, in μB, are 0.54 on O, 0.38 on O, 0.25 on O, -0.11 on O and -0.10 on O.", "Si_Ga–v_In(+1) has more of the host's atoms off their sites than at -2, so its further carriers may be held by the rearranged host as much as by the defect.", "Si_Ga–v_In(0) is metastable: in r²SCAN the same atoms are 0.27 eV lower as another defect, which isn't counted and wasn't itself searched. There: One Ga lies on a 6-fold site of In, with 6 O at 1.92 to 2.29 Å. One Si lies 0.30 Å from a 5-fold site of Ga, with 4 O at 1.60 to 1.68 Å. A 5-fold site of Ga is empty, 3.67 Å from the Ga and 3.38 Å from the Si. Those two atoms are 3.53 Å apart. Its largest moments, in μB, are 0.46 on O, 0.35 on O and 0.30 on O.", "In r²SCAN, at some Fermi levels, the atoms of Si_Ga–v_In are lower as another defect of charge 0, which isn't counted. There: One Ga lies on a 6-fold site of In, with 6 O at 1.92 to 2.29 Å. One Si lies 0.30 Å from a 5-fold site of Ga, with 4 O at 1.60 to 1.68 Å. A 5-fold site of Ga is empty, 3.67 Å from the Ga and 3.38 Å from the Si. Those two atoms are 3.53 Å apart. Its largest moments, in μB, are 0.46 on O, 0.35 on O and 0.30 on O.", "v_In(0) has more of the host's atoms off their sites than at -3, so its further carriers may be held by the rearranged host as much as by the defect.", "v_In(+1) has a state in which atoms of the host have joined or left their sites to take the further holes, which isn't counted. It would lie under the less positive charges for a Fermi level below 0.60 eV."]}, "run_times": ["search of many r²SCAN relaxations, four at a time, in the small cell, 12 runs (83 to 84 atoms): 762 to 2,908 s each on 16 vCPUs (AMD EPYC, Intel Xeon).", "r²SCAN relaxation, in the main cell, 33 runs: 74 to 558 s each on 8 vCPUs (AMD EPYC, Intel Xeon).", "HSE06 band edges, in the primitive cell (14 atoms): 20 s on 32 vCPUs (AMD EPYC).", "r²SCAN band edges, in the primitive cell, 2 runs (14 atoms): 8 to 75 s each on 32 vCPUs (AMD EPYC).", "HSE06 relaxation, in the main cell, 24 runs: 7 to 35 s each on one H100.", "r²SCAN relaxation, in the large cell: 64 s on 32 vCPUs (AMD EPYC).", "r²SCAN relaxation, in the large cell, 3 runs: 8 to 15 s each on one H100.", "PBE0 relaxation, in the main cell, 4 runs: 6 to 14 s each on one H100.", "PBE0 band edges, in the primitive cell (14 atoms): 19 s on 32 vCPUs (AMD EPYC)."]}